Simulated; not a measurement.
{"formula": "K2SrTa2O7", "space_group": "I4/mmm", "property": "Bader charges", "method": {"name": "r²SCAN, with Bader's analysis of the density", "program": "our DFT code", "known_error": "In our tests on over 100 crystals, our DFT code's and VASP's mean charges of an element differed by 0.01 e in the median, and by about 0.3 e at most, in perchlorates, where our DFT code's match a calculation with all the electrons."}, "notes": ["Sites are numbered by element in the order of the structure's list, and are given only where an element's atoms differ by 0.05 e or more.", "A Bader charge is not an oxidation state: in a salt it's usually smaller, and in an alloy it also counts how the atoms share the space.", "Our own script averages the atoms' charges, and gives any maximum of the density on a bond between two like atoms of a non-metal or metalloid to those atoms.", "The values leave out spin–orbit coupling.", "The remaining notes are on the crystal's structure and ground state.", "The gap in r²SCAN is typically 20 to 30% too narrow, by our tests."], "structure": {"cell": {"a": 3.979, "c": 21.774}, "sites": [["K", "4e", 0, 0, 0.1932], ["Sr", "2a", 0, 0, 0], ["Ta", "4e", 0, 0, 0.4033], ["O", "2b", 0, 0, 0.5], ["O", "4e", 0, 0, 0.3183], ["O", "8g", 0, 0.5, 0.0877]], "relaxed_in": "r²SCAN", "starting_structure": "a measured one from the Crystallography Open Database"}, "values": {"mean_charges_e": {"K": 0.85, "Sr": 1.64, "Ta": 2.99, "O": -1.33}, "charges_of_unlike_sites_e": {"O1": -1.41, "O2": -1.27, "O3": -1.34}, "mean_basin_volumes_Å3": {"K": 19.1, "Sr": 15.7, "Ta": 9.0, "O": 14.4}}, "ground_state": {"method": "r²SCAN", "program": "our DFT code", "energy_above_hull_meV_per_atom": 0, "magnetic_order": "none"}, "run_times": {"this_property": ["Our DFT code, r²SCAN single point with Bader charges (12 atoms, 256 k-points): 9 s on 4 vCPUs (AMD EPYC)."]}}